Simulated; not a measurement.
{"series": "Loss of hmds from Sc(hmds)Z2 as a radical, in the gas", "what_changes": "the ligand Z, which stays", "about": "These values are gathered from the members' own records, and the series may have further members that aren't given here. A pair of members is compared in the methods that have both. The methods disagree on it if two put it in opposite orders, each by more than any stated margin, and it's otherwise too close to tell if one is within that margin. Signs are counted likewise. A percentage is null where the mean size is within the margin. Agreement between methods doesn't show that they're right.", "quantities": [{"quantity": "the reaction's enthalpy at 298 K, in kJ/mol", "methods_and_checks": ["Single points, in Gaussian bases, on PBE0-D3(BJ) structures, with shared vibrational and spin–orbit terms. CCSD(T) is in a triple-zeta basis, with MP2's correction to quadruple zeta. A member may never have been made. The check that follows covers only the members that are marked as within it. On 30 measured transition metals' bond enthalpies (nearly all to F, Cl or methyl, and none of them to Zr or Hf), ωB97M-V is off by a mean of 18 kJ/mol (4.8%), and passes the marks that were set beforehand."], "members": [{"member": "ScCp2(hmds) (Z = Cp)", "ωB97M-V": 413.1, "PBE0-D3(BJ)": 400.7, "r²SCAN-D4": 394.7, "ωB97M(2)": 430.9}, {"member": "ScCl2(hmds) (Z = Cl)", "note": "ωB97M-V's reaction energy is 35 kJ/mol below CCSD(T)'s 525 (both electronic), so the main value is unsure.", "ωB97M-V": 483.6, "PBE0-D3(BJ)": 482.8, "r²SCAN-D4": 476.1, "ωB97M(2)": 500.5, "CCSD(T)": 518.2}, {"member": "Sc(hmds)3 (Z = hmds, bis(trimethylsilyl)amido)", "ωB97M-V": 479.3, "PBE0-D3(BJ)": 464.8, "r²SCAN-D4": 442.3, "ωB97M(2)": 484.8}], "agreement": {"margin": 4.0, "all methods": {"on_each_member's_sign": {"agree": 3, "disagree": 0}, "on_each_pair's_order": {"agree": 3, "disagree": 0}}, "PBE0-D3(BJ) against ωB97M-V": {"on_each_member's_sign": {"agree": 3, "disagree": 0}, "on_each_pair's_order": {"agree": 3, "disagree": 0}, "mean_difference": -9.23, "mean_absolute_difference_as_percent_of_the_mean_size": 2.0, "mean_absolute_difference_in_changes_between_members_as_percent_of_their_mean_size": 19.4}, "r²SCAN-D4 against ωB97M-V": {"on_each_member's_sign": {"agree": 3, "disagree": 0}, "on_each_pair's_order": {"agree": 3, "disagree": 0}, "mean_difference": -21.0, "mean_absolute_difference_as_percent_of_the_mean_size": 4.6, "mean_absolute_difference_in_changes_between_members_as_percent_of_their_mean_size": 41.8}, "ωB97M(2) against ωB97M-V": {"on_each_member's_sign": {"agree": 3, "disagree": 0}, "on_each_pair's_order": {"agree": 3, "disagree": 0}, "mean_difference": 13.4, "mean_absolute_difference_as_percent_of_the_mean_size": 2.9, "mean_absolute_difference_in_changes_between_members_as_percent_of_their_mean_size": 17.4}}}, {"quantity": "the length of the bond that breaks, in Å", "methods_and_checks": ["Relaxed in PBE0-D3(BJ), in the DFT code. On 33 measured gas-phase bond lengths, PBE0-D3(BJ) is off by a mean of 0.009 Å (0.5%), and passes the marks that were set beforehand."], "members": [{"member": "ScCp2(hmds) (Z = Cp)", "PBE0-D3(BJ)": 2.062}, {"member": "ScCl2(hmds) (Z = Cl)", "PBE0-D3(BJ)": 1.978}, {"member": "Sc(hmds)3 (Z = hmds, bis(trimethylsilyl)amido)", "PBE0-D3(BJ)": 2.034}]}]}